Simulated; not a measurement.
{"formula": "Hf2FeCoRh2Al2", "space_group": "P-4m2", "property": "orbital make-up of the electronic states", "method": {"name": "r²SCAN, with Löwdin's projections of the states", "program": "our DFT code", "known_error": "In our tests on 61 crystals, our DFT code and VASP agreed within 0.05 eV on a centre and 1 point on a share nine times in ten, but another choice of orbitals often changes a share by 10 to 60% of itself, and typically moves a centre by 0.1 eV, or by 0.3 for an early metal's d and 0.7 for a metal's p."}, "notes": ["Our DFT code projects the states on free atoms' orbitals, made orthogonal by Löwdin's method, and our own script averages over energy, so counts and shares are approximate.", "A shell's centre is the mean energy of the middle 80% of its filled states, over all its element's atoms, and its marks are the means around their 10% and 90% points. Its count includes its share of the bonds, so a formally empty shell has one too.", "Energies are from the Fermi level, and states are counted down to −12 eV, or −17 for Hf 5d and Al 3p. A shell may have gaps between its marks, so its centre is a mean and needn't be a level. Weight in a distant band can pull a mark far out, and the centre too.", "Densities of states are of both spins, and are converged to about 5%, except beside narrow peaks and in dips. Those at the Fermi level are averaged over about 0.1 eV, so beside a steep edge they take in its tail.", "The rest of the states lies in shells that aren't named, such as most elements' outer s, or in no orbital, as between the atoms. Most metals' empty p shells aren't projected on, so their neighbours' counts and shares take in part of that weight.", "These states are calculated without spin–orbit coupling, which would split Hf 5d.", "The remaining notes are on the crystal's structure and ground state.", "r²SCAN puts the magnetic metals Cr, Fe and Co too low in energy beside many of their compounds, so one that has been made can seem unstable, most of all where that element is among its competing phases.", "r²SCAN can give a metal moments that are too large, or that the real one lacks, and can choose the wrong order."], "structure": {"cell": {"a": 4.343, "c": 6.15}, "sites": [["Hf", "2g", 0, 0.5, 0.2492], ["Fe", "1a", 0, 0, 0], ["Co", "1c", 0.5, 0.5, 0.5], ["Rh", "1b", 0.5, 0.5, 0], ["Rh", "1d", 0, 0, 0.5], ["Al", "2g", 0, 0.5, 0.7501]], "relaxed_in": "r²SCAN", "starting_structure": "a calculated one from the Open Quantum Materials Database"}, "values": {"filled_shells": {"Hf 5d": {"electrons_per_atom": 3.1, "centre_eV": -3.13, "lower_mark_eV": -6.0, "upper_mark_eV": -1.0}, "Fe 3d": {"electrons_per_atom": 7.0, "centre_eV": -1.61, "lower_mark_eV": -3.4, "upper_mark_eV": -1.0}, "Co 3d": {"electrons_per_atom": 7.9, "centre_eV": -2.21, "lower_mark_eV": -3.9, "upper_mark_eV": -1.1}, "Rh 4d": {"electrons_per_atom": 8.3, "centre_eV": -3.51, "lower_mark_eV": -5.0, "upper_mark_eV": -1.8}, "Al 3p": {"electrons_per_atom": 2.4, "centre_eV": -3.54, "lower_mark_eV": -6.0, "upper_mark_eV": -1.0}}, "states_at_the_fermi_level_per_eV_per_atom": 0.16, "mean_states_per_eV_per_atom_in_ranges_from_the_fermi_level": {"−1.5 to 0 eV": 0.78, "−0.3 to 0 eV": 0.16, "0 to 0.3 eV": 0.19, "0 to 1.5 eV": 0.56}, "shares_at_the_fermi_level_percent": {"Rh 4d": 24, "Hf 5d": 23, "Al 3p": 18, "Co 3d": 14, "Fe 3d": 10, "the rest": 11}, "states_at_the_fermi_level_per_eV_per_atom_of_its_element": {"Hf 5d": 0.15, "Fe 3d": 0.13, "Co 3d": 0.17, "Rh 4d": 0.15, "Al 3p": 0.12}}, "ground_state": {"method": "r²SCAN", "program": "our DFT code", "energy_above_hull_meV_per_atom": 31, "magnetic_order": "antiferromagnetic"}, "notes_on_the_results": {"notes": ["Within 1.5 eV of the Fermi level the density of states, per eV and atom and averaged over about 0.1 eV, is highest (1.76) at −1.25 eV. It stays above half of that from −2.53 to −0.88 eV, which reaches beyond those 1.5 eV. Within 1.5 eV of the Fermi level it is lowest (0.14) at −0.30 eV."]}, "run_times": {"this_property": ["Our DFT code, r²SCAN single point with density of states (16 atoms, 6×6×6 k-mesh, 11×11×11 k-mesh for the density of states, spin-polarised): 2.8 min on 16 vCPUs (AMD EPYC)."]}}